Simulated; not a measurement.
{"stack_from_the_bottom_up": "Cu(111) | about 7.5 H atoms per nm² | Cu(111)", "subject": "The electrical resistance and the adhesion of a join that holds foreign atoms, such as an etch, a precursor or the air leaves, as at the floor of a via in a chip's wiring.", "series": ["Conductors on both sides of about 7.5 H atoms per nm² (what changes is the conductor)", "H between two crystals of Cu(111) (what changes is its amount)", "About 7.5 foreign atoms per nm² between two crystals of Cu(111) (what changes is their element)"], "method": {"structure": "Plane-wave PAW r²SCAN in our DFT code, at 0 K, with a smooth cutoff centred on 510 eV and no spin–orbit coupling. The slab has 125 atoms and 66 Å², with vacuum beyond it and a dipole correction. Its crystals share one plane lattice, at which each bulk was relaxed along the normal. Each lead's outer planes keep that bulk's spacing, and the upper ones move as one block. The rest was relaxed with 12 k-points in the plane and 0.2 eV of Gaussian smearing, without spin.", "search": "The learned potentials PET-MAD-XS and PET-MAD proposed forms, in 720 relaxations and short anneals. Those varied each crystal's translation and twin, the foreign atoms' places, and the number of each lead's atoms at its face (by whole formula units), which come from or go to its bulk. 4 of 4 independent searches ended within 0.01 J/m² of PET-MAD's lowest. r²SCAN relaxed 12 forms, and the lowest that kept both leads' crystals whole is given. The faces, their orientation and the repeat were chosen, and the foreign atoms were kept at the join and from forming a gas's molecules, so their loss wasn't tried.", "resistance": "Landauer transmission at zero bias between two semi-infinite perfect crystals, from plane-wave PAW DFT in our DFT code, in r²SCAN, PBEsol and LAK (the meta-GGA of Lebeda, Aschebrock and Kümmel), all on one structure. The junction's potential comes from a slab of 245 atoms, with about 15 Å or more of each crystal, k-points that span 38 Å or more, a Gaussian smearing of 0.1 eV and no search for lower electronic states. Each crystal's potential comes from a bulk run of its own. The plane waves fade out smoothly around 510 eV in r²SCAN, 480 eV in PBEsol and 570 eV in LAK. The conductance per area, G, is averaged over the electrons' energies at 300 K, with the atoms at rest, and is summed over 74 inequivalent k-points in r²SCAN, on a fixed mesh of 12×12. With G₁ and G₂ the perfect crystals' ballistic conductances, the specific resistance is 1/G − (1/G₁ + 1/G₂)/2, a formula that takes the arriving electrons' directions to be randomised. 1 fΩ m² is 10⁻¹⁵ Ω m².", "adhesion": "The work of separation is the least that was found for a cut at the join, with the foreign atoms free to take any place on either face, so a fast crack may need more. The leads' atoms only relax after each such move, though that can rebuild a face. None comes from or goes to the bulk on parting, so the faces keep any vacancies of the join. The potentials relaxed 1,126 partings, and r²SCAN their best 6. Those came from two independent searches, whose works agreed within 0.01 J/m². They tried other places for the foreign atoms only in cuts that ran among them or within about a plane of the nearest, though then from any depth, and only relaxed the other cuts. Each half keeps the stack's plane lattice, and was shaken and relaxed by r²SCAN, with no other search for reconstructions. The energies are single points with 28 k-points and 0.15 eV of smearing, extrapolated to none, each with a search for lower electronic states, which tries other magnetic orders in r²SCAN only. PBEsol and RPBE use r²SCAN's structures, scaled evenly to their own mean volume of the two leads."}, "checks_and_errors": {"resistance": "This method missed its lab check. On sharp joins of 27 pairs of elemental metals, the main method differed from the resistances measured in cold, mostly sputtered multilayers by a factor of 1.8 on average, with 16 too high, and several off by over threefold. A magnet counted by a quarter of the sum of its two spins' resistances. Without the 4 pairs that mix most in those samples the mean factor was 1.6. Where two pairs' measurements differ by over 75%, it ordered them rightly 83% of the time. Through a layer of h-BN it was many orders of magnitude under the one measurement, whose transferred sheet may not have been in clean contact. We found no usable measurement for a conducting liner, a residue or a compound's join. As a second code, SIESTA with TBtrans repeated 88 of our smaller junctions in PBEsol, on the same structures and by the same formula. Of those, 53 had a liner or residue, and 81 were drawn at random. It gave no result on 2 more. It hadn't finished 2 more. Our DFT code's whole resistance differed from SIESTA's by a median 1.9%, and by at most 17%.", "adhesion": "Works of adhesion missed our lab check, on 12 similar pairs, nearly all with Cu. Clean cells at 0 K differed from the measurements, most of which were made hot, by 99% of their size on average (10 too high).", "our_tests_of_these_stacks": "In 12 stacks, longer leads with refined k-points moved the resistance by under 4%, but by 9% through graphene. In eight, denser k-points moved the work by under 1%. The structure is far less sure. Nearly tied forms have differed twofold in resistance. In ten such joins a repeat of 1.6 to 2 times the area, with nearly the same amount, changed the resistance by a median 11% and by up to 33%. It changed the work by a median 11% and by up to 43%, except that the weakest join's doubled. Those changes include any misses of the searches. In 12 drawn at random, a search of twice the effort from another seed ended over 0.01 J/m² lower twice and higher twice, by up to 0.09 J/m² (about 4% of a typical work). ", "limits": "A join with foreign atoms is in the lowest form that was found with the conductors' faces free to rearrange, and not as a process would leave it. Leads of one conductor are aligned or twinned, so their clean join has no ordinary grain boundary and little or no resistance, whereas two conductors' has its own. The repeat is too small for wide islands. Semilocal functionals can make an oxide or a halide conduct too well."}, "layers_in_r²SCAN": {"lower Cu": {"crystal": "fcc", "surface_cells": 12, "principal_strains_in_the_plane_percent": [0.0, 0.0], "strain_along_the_normal_percent": 0.0}, "H": {"atoms": {"H": 5}, "atoms_per_nm2": 7.5, "range_of_their_heights_A": 0.0}, "upper Cu": {"crystal": "fcc", "surface_cells": 12, "principal_strains_in_the_plane_percent": [0.0, 0.0], "strain_along_the_normal_percent": 0.0, "least_angle_between_its_closest_rows_and_those_of_the_crystal_below_deg": 0, "orientation": "the lower lead's"}, "the_conductor's_atoms_at_the_join_beyond_two_perfect_faces": 0}, "resistance": {"by_method": {"r²SCAN": {"specific_resistance_fOhm_m2": 0.146, "conductance_per_fOhm_m2": 0.9593, "perfect_crystal's_ballistic_conductance_per_fOhm_m2": 1.12, "percent_of_channels_reflected": 14.0, "change_in_the_resistance_on_every_other_k_point_percent": -2.8}, "PBEsol": {"specific_resistance_fOhm_m2": 0.135, "conductance_per_fOhm_m2": 0.9688, "perfect_crystal's_ballistic_conductance_per_fOhm_m2": 1.11, "percent_of_channels_reflected": 13.1, "change_in_the_resistance_on_every_other_k_point_percent": -5.5}, "LAK": {"specific_resistance_fOhm_m2": 0.157, "conductance_per_fOhm_m2": 0.951, "perfect_crystal's_ballistic_conductance_per_fOhm_m2": 1.12, "percent_of_channels_reflected": 14.9, "change_in_the_resistance_on_every_other_k_point_percent": -1.9}}, "range_across_methods_as_percent_of_their_mean": 14.7, "what_it_adds_to_a_via_of_10_by_10_nm_in_r²SCAN_ohm": 1.46}, "adhesion": {"the weakest cut": {"work_of_separation_J_m2": {"r²SCAN": 2.2, "PBEsol": 2.46, "RPBE": 1.49}, "H_atoms_on_each_half": {"lower": 2, "upper": 3}, "outer_layers_of_each_relaxed_half_ending_at_its_face": {"lower": "12 Cu / 12 Cu / 2 H", "upper": "12 Cu / 12 Cu / 3 H"}, "work_functions_of_the_parted_faces_in_r²SCAN_eV": {"lower half": 4.85, "upper half": 4.85}}}, "other_low_forms": [{"r²SCAN_energy_over_the_given_form_J_m2": 0.001, "r²SCAN_specific_resistance_fOhm_m2": 0.165}, {"r²SCAN_energy_over_the_given_form_J_m2": 0.001, "r²SCAN_specific_resistance_fOhm_m2": 0.17}], "bonds_and_charges_in_r²SCAN": {"H": {"its_atoms": {"H": {"atoms": 5, "mean_bader_charge_e": -0.28}}, "their_neighbours": {"H-H": {"shortest_A": 2.54}, "H-Cu": {"shortest_A": 1.82, "within_1.96_A": {"for_each_atom": 6.0, "mean_A": 1.84}}}, "the_leads'_atoms_that_it_touches_beyond_that_range": {"Cu": {"atoms": 24, "mean_bader_charge_e": 0.06}}}, "the leads' deeper relaxed planes": {"lower Cu": {"Cu": {"atoms": 24, "mean_bader_charge_e": 0.0}}, "upper Cu": {"Cu": {"atoms": 24, "mean_bader_charge_e": 0.0}}}, "net_bader_charge_e_per_nm2": {"H": -2.1}}, "notes": ["From the bottom up, the repeat's layers of atoms around the H are 12 Cu / 12 Cu / 5 H / 12 Cu / 12 Cu, with 2.1, 1.1, 1.1 and 2.1 Å between their mean heights. The plane there that the fewest bonds between the leads' atoms cross has 93% as many as in the lower crystal, counting a bond as fading from 2.6 to 2.91 Å."], "structure": {"about": "The relaxed slab. Its first 24 atoms and its next 24 are perfect crystal, which the lower and the upper lead continue.", "cell_A": [[8.7588, 0.0, 0.0], [-4.3794, 7.5854, 0.0], [0.0, 0.0, 32.0]], "atoms_A": [["Cu", -2.92, 5.057, 8.564], ["Cu", 1.46, 0.0, 8.564], ["Cu", 1.46, 2.528, 8.564], ["Cu", 1.46, 5.057, 8.564], ["Cu", 5.839, 0.0, 8.564], ["Cu", 5.839, 2.528, 8.564], ["Cu", -0.73, 3.793, 8.564], ["Cu", -0.73, 6.321, 8.564], ["Cu", 3.65, 1.264, 8.564], ["Cu", 3.65, 3.793, 8.564], ["Cu", 3.65, 6.321, 8.564], ["Cu", -0.73, 1.264, 8.564], ["Cu", -3.65, 6.321, 6.5], ["Cu", 0.73, 1.264, 6.5], ["Cu", 0.73, 3.793, 6.5], ["Cu", 0.73, 6.321, 6.5], ["Cu", 5.109, 1.264, 6.5], ["Cu", 5.109, 3.793, 6.5], ["Cu", -1.46, 5.057, 6.5], ["Cu", 2.92, 0.0, 6.5], ["Cu", 2.92, 2.528, 6.5], ["Cu", 2.92, 5.057, 6.5], ["Cu", 7.299, 0.0, 6.5], ["Cu", -1.46, 2.528, 6.5], ["Cu", 0.025, 5.058, 23.124], ["Cu", 4.405, 0.001, 23.124], ["Cu", 4.405, 2.53, 23.124], ["Cu", 4.405, 5.058, 23.124], ["Cu", 0.025, 0.001, 23.124], ["Cu", 0.025, 2.53, 23.124], ["Cu", 2.215, 3.794, 23.124], ["Cu", 2.215, 6.323, 23.124], ["Cu", 6.595, 1.266, 23.124], ["Cu", -2.164, 3.794, 23.124], ["Cu", -2.164, 6.323, 23.124], ["Cu", 2.215, 1.266, 23.124], ["Cu", 0.755, 3.794, 25.189], ["Cu", 0.755, 6.323, 25.189], ["Cu", 5.135, 1.266, 25.189], ["Cu", 5.135, 3.794, 25.189], ["Cu", -3.624, 6.323, 25.189], ["Cu", 0.755, 1.266, 25.189], ["Cu", 2.945, 2.53, 25.189], ["Cu", 2.945, 5.058, 25.189], ["Cu", 7.325, 0.001, 25.189], ["Cu", -1.434, 2.53, 25.189], ["Cu", -1.434, 5.058, 25.189], ["Cu", 2.945, 0.001, 25.189], ["Cu", -0.718, 1.234, 14.763], ["Cu", -0.734, 3.813, 14.736], ["Cu", -0.745, 6.335, 14.764], ["Cu", 3.671, 1.253, 14.766], ["Cu", 3.686, 3.808, 14.762], ["Cu", 3.642, 6.317, 14.769], ["Cu", 1.478, 0.017, 14.766], ["Cu", 1.46, 2.504, 14.735], ["Cu", 1.496, 5.059, 14.734], ["Cu", 5.855, 0.014, 14.765], ["Cu", 5.835, 2.526, 14.766], ["Cu", -2.896, 5.043, 14.766], ["Cu", -1.445, 2.525, 12.675], ["Cu", -1.448, 5.062, 12.692], ["Cu", 2.929, 0.004, 12.695], ["Cu", 2.934, 2.531, 12.675], ["Cu", 2.936, 5.054, 12.692], ["Cu", 7.308, -0.004, 12.695], ["Cu", 0.736, 1.262, 12.691], ["Cu", 0.742, 3.792, 12.67], ["Cu", 0.738, 6.321, 12.675], ["Cu", 5.12, 1.264, 12.698], ["Cu", 5.126, 3.791, 12.695], ["Cu", -3.638, 6.321, 12.68], ["Cu", -2.183, 3.794, 10.622], ["Cu", -2.181, 6.322, 10.624], ["Cu", 2.195, 1.263, 10.622], ["Cu", 2.198, 3.794, 10.616], ["Cu", 2.199, 6.32, 10.622], ["Cu", 6.574, 1.261, 10.625], ["Cu", 0.008, 2.526, 10.616], ["Cu", 0.005, 5.057, 10.617], ["Cu", 4.385, 0.003, 10.625], ["Cu", 4.39, 2.528, 10.624], ["Cu", 4.386, 5.055, 10.625], ["Cu", 0.005, 0.0, 10.625], ["Cu", 2.201, 1.234, 16.925], ["Cu", 2.218, 3.814, 16.953], ["Cu", 2.229, 6.335, 16.924], ["Cu", 6.571, 1.253, 16.923], ["Cu", -2.203, 3.808, 16.926], ["Cu", -2.158, 6.318, 16.92], ["Cu", 4.387, 0.015, 16.923], ["Cu", 4.407, 2.526, 16.923], ["Cu", 4.38, 5.043, 16.923], ["Cu", 0.006, 0.017, 16.922], ["Cu", 0.024, 2.505, 16.954], ["Cu", -0.012, 5.059, 16.955], ["Cu", 2.935, -0.004, 18.994], ["Cu", 2.929, 2.526, 19.014], ["Cu", 2.932, 5.062, 18.997], ["Cu", 7.314, 0.005, 18.994], ["Cu", -1.45, 2.532, 19.014], ["Cu", -1.452, 5.055, 18.997], ["Cu", 0.746, 6.322, 19.014], ["Cu", 5.122, 1.265, 18.991], ["Cu", 5.117, 3.792, 18.993], ["Cu", -3.637, 6.321, 19.009], ["Cu", 0.748, 1.263, 18.998], ["Cu", 0.742, 3.793, 19.019], ["Cu", -0.714, 6.321, 21.067], ["Cu", 3.669, 1.262, 21.064], ["Cu", 3.667, 3.795, 21.066], ["Cu", 3.665, 6.323, 21.064], ["Cu", -0.711, 1.264, 21.066], ["Cu", -0.714, 3.795, 21.072], ["Cu", 1.48, 5.058, 21.072], ["Cu", 5.858, 0.004, 21.064], ["Cu", 5.853, 2.529, 21.065], ["Cu", -2.902, 5.056, 21.064], ["Cu", 1.479, 0.001, 21.064], ["Cu", 1.476, 2.527, 21.073], ["H", 2.947, 2.527, 15.844], ["H", -1.463, 2.527, 15.845], ["H", 0.742, 6.334, 15.844], ["H", 0.742, 3.785, 15.845], ["H", -3.638, 6.319, 15.844]]}, "run_times": ["r²SCAN relaxation of a bulk crystal, in our DFT code (1 atoms): 4 s on 8 vCPUs (AMD EPYC).", "r²SCAN relaxation of the bulk crystals on their common plane lattice, in our DFT code (1 atoms): 7 s on 8 vCPUs (AMD EPYC).", "search for the stack's forms with the learned potentials PET-MAD-XS and PET-MAD, 4 runs (125 atoms): 1,246 to 2,058 s each on 16 vCPUs (AMD EPYC, Intel Xeon).", "r²SCAN relaxation of the stack, in our DFT code, 12 runs (125 atoms): 229 to 303 s each on 16 vCPUs (AMD EPYC).", "r²SCAN single point, in our DFT code, 5 runs (62 to 125 atoms): 26 to 53 s each on one H200.", "search for the weakest cut with the learned potentials PET-MAD-XS and PET-MAD, 2 runs (125 atoms): 274 to 311 s each on 16 vCPUs (AMD EPYC).", "r²SCAN relaxation of one of the parted halves, in our DFT code, 8 runs (60 to 65 atoms): 11 to 13 s each on one H200.", "r²SCAN relaxation of one of the parted halves, in our DFT code, 4 runs (61 to 65 atoms): 76 to 116 s each on 16 vCPUs (AMD EPYC, Intel Xeon).", "PBEsol relaxation of a bulk crystal, in our DFT code (1 atoms): 6 s on 8 vCPUs (AMD EPYC).", "PBEsol single point, in our DFT code, 3 runs (62 to 125 atoms): 19 to 35 s each on one H200.", "RPBE relaxation of a bulk crystal, in our DFT code (1 atoms): 6 s on 8 vCPUs (AMD EPYC).", "RPBE single point, in our DFT code, 3 runs (62 to 125 atoms): 20 to 35 s each on one H200.", "r²SCAN transmission in our DFT code, 3 runs (245 atoms): 102 to 112 s each on one H200.", "PBEsol transmission in our DFT code (245 atoms): 99 s on one H200.", "LAK transmission in our DFT code (245 atoms): 112 s on one H200."]}